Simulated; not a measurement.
{"formula": "Sr3AcSb2N", "space_group": "Immm", "property": "Bader charges", "method": {"name": "r²SCAN+rVV10, with Bader's analysis of the density", "program": "our DFT code", "known_error": "In our tests on over 100 crystals, our DFT code's and VASP's mean charges of an element differed by 0.01 e in the median, and by about 0.3 e at most, in perchlorates, where our DFT code's match a calculation with all the electrons."}, "notes": ["Sites are numbered by element in the order of the structure's list, and are given only where an element's atoms differ by 0.05 e or more.", "A Bader charge is not an oxidation state: in a salt it's usually smaller, and in an alloy it also counts how the atoms share the space.", "Our own script averages the atoms' charges, and gives any maximum of the density on a bond between two like atoms of a non-metal or metalloid to those atoms.", "The values leave out spin–orbit coupling.", "The remaining notes are on the crystal's structure and ground state.", "Without spin–orbit coupling, a narrow gap in r²SCAN+rVV10 of a compound of Sb, Te, Hg or Tl can be too wide as well as too narrow."], "structure": {"cell": {"a": 5.106, "b": 5.108, "c": 17.133}, "sites": [["Sr", "2a", 0, 0, 0], ["Sr", "4j", 0.5, 0, 0.3334], ["Ac", "2c", 0.5, 0.5, 0], ["Sb", "4j", 0.5, 0, 0.1385], ["N", "2d", 0.5, 0, 0.5]], "relaxed_in": "r²SCAN+rVV10", "starting_structure": "a calculated one from the Alexandria database"}, "values": {"mean_charges_e": {"Sr": 1.41, "Ac": 1.73, "Sb": -2.0, "N": -1.97}, "charges_of_unlike_sites_e": {"Sr1": 1.36, "Sr2": 1.44}, "mean_basin_volumes_Å3": {"Sr": 21.2, "Ac": 25.8, "Sb": 57.4, "N": 19.2}}, "ground_state": {"method": "r²SCAN+rVV10", "program": "our DFT code", "energy_above_hull_meV_per_atom": 0, "magnetic_order": "none"}, "run_times": {"this_property": ["Our DFT code, r²SCAN+rVV10 single point with Bader charges (7 atoms, 200 k-points): 22 s on 4 vCPUs (AMD EPYC)."]}}